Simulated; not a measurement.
{"formula": "V3Al2C", "space_group": "P4_132", "property": "surface energy and work function", "of": {"face": "(1 0 0)", "termination": "half a plane of VC, with Al at 0.38 Å beneath it as cut"}, "method": {"name": "r²SCAN on a slab", "program": "dft", "known_error": "In our r²SCAN tests, work functions were 0.2 eV too low on average and up to 0.7 (37 faces of 16 crystals), and five elements' mean surface energies within 21% of measurement; compounds' are untested."}, "notes": ["The surface stress is rough: in our test on one face of a metal, it went from 0.8 to 1.9 N/m with the mesh and the thickness.", "The cut leaves half of one plane on each side, and a face that ends in a whole plane can have very different values.", "The cut breaks 34.0 V–Al (2.73 to 2.83 Å), 18.1 V–V (2.73 to 2.81 Å), 9.1 V–C (2.07 Å) and 6.8 Al–Al (2.47 Å) bonds per nm², for the two new faces together.", "The slab is bare and stoichiometric. A learned potential (PET-OMat) chose its cut and starting positions, from which r²SCAN relaxed it. A reconstruction may have been missed, and no other thickness was tried."], "caution": "Some of these results are doubtful; see the notes after them.", "values": {"surface_energy_J_per_m2": 2.72, "work_function_eV": 4.11, "tensile_surface_stress_averaged_over_directions_N_per_m": 1.7, "outer_atoms_move_out_from_slab_middle_A": {"V": -0.28, "C": -0.74}}, "structure": {"cell": {"a": 6.639}, "sites": [["V", "12d", 0.125, 0.207, 0.457], ["Al", "8c", 0.0683, 0.0683, 0.0683], ["C", "4a", 0.375, 0.375, 0.375]], "relaxed_in": "r²SCAN", "starting_structure": "a guess, made by putting other elements into another crystal's structure, and relaxing or resizing it with learned potentials", "slab": {"atoms": 96, "thickness_A": 13.3, "surface_cell": {"a": 9.39, "b": 9.39, "gamma": 90.0}}}, "ground_state": {"method": "r²SCAN", "program": "dft", "energy_above_hull_meV_per_atom": 26, "magnetic_order": "none"}, "notes_on_the_results": {"notes": ["Relaxing forms new Al–C bonds of 2.12 Å.", "It moves C atoms by up to 1.2 Å, so the values are of a face that has rearranged, and may no longer end as it was cut.", "Another cut of this face gives 2.76 J/m², as the mean of its two sides."]}, "run_times": {"this_property": ["The learned potential PET-OMat, first guess at the structure, which DFT may not use (24 atoms): 8 s on 4 vCPUs (Intel Xeon).", "The learned potential PET-OMat, screening and relaxations of candidate slabs, 4 runs: from 56 s (at most 112 atoms, 1 face) to 3.4 min (at most 112 atoms, 5 faces) on 16 vCPUs (AMD EPYC), summing to 9.5 min.", "r²SCAN relaxation in a fixed cell, 5 runs (cell with vacuum, 6 steps): from 79 s (72 atoms, 16 k-points) to 3.7 min (96 atoms, 16 k-points) on 16 vCPUs (Intel Xeon), summing to 11 min.", "r²SCAN single point, 9 runs: from 29 s (24 atoms, 810 k-points) to 4.6 min (96 atoms, 36 k-points, cell with vacuum) on 16 vCPUs (Intel Xeon), summing to 16 min.", "Together these used 9.8 vCPU-hours.", "These runs were for 5 cuts of its faces together."]}}